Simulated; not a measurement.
{"formula": "NaCu4O(PO4)2Cl", "space_group": "P2_1/c", "property": "relaxed structure and formation energy", "method": {"name": "r²SCAN", "program": "dft", "known_error": "On oxides and halides in our tests, it missed measured formation enthalpies by 0.07 eV per atom and volumes by 1% on average. Its competing phases and elements may have used any of our builds. Put on one zero, their energies agreed within 0.13 meV per atom in nine of ten, but about one magnetic run in fifty ended in another state."}, "notes": ["DFT took every step of the relaxation. No distortion of lower symmetry was looked for, except any that an order of spins or orbitals brings, so the crystal may be unstable against one.", "The hull is built from a list of measured and predicted phases of these elements, in the same method. Most of those were relaxed by a learned potential and then loosely by DFT, which in a few left the potential's cell as it was.", "In our tests the cohesive energies of 22 transition metals missed by 0.4 eV per atom on average, and a compound carries its elements' errors in proportion.", "A label such as Cu1 counts that element's sites, in the structure's order.", "Our list of phases has no other structure of this formula, so none was compared.", "r²SCAN can choose the wrong magnetic order, or give one to a crystal that really has none."], "caution": "Some of these results are doubtful; see the notes after them.", "values": {"formation_energy_eV_per_atom": -1.614, "energy_above_hull_meV_per_atom": 0, "cohesive_energy_eV_per_atom": 4.57, "band_gap_eV": 0.99, "density_g_per_cm3": 4.11, "volume_Å3_per_atom": 12.32, "magnetic_order": "antiferromagnetic", "kind_of_order_is_decided_in_this_method": true, "net_moment_μB_per_formula_unit": 0.0, "dimensions_of_bonding": 3, "is_polar": false, "nearest_neighbours_Å": {"P–O": 1.52, "Cu–O": 1.83, "Na–O": 2.26, "Cu–Cl": 2.41}, "neighbours": {"Na": "4 O at 2.26 to 2.48 Å and 2 Cl at 2.69 and 2.80 Å [1 more O at 3.08 Å]", "Cu1": "6 O (2 at 1.86, 2 at 2.09 and 2 at 2.42 Å, the nearest two 180° apart) [CuO₆ octahedron, uneven bonds, angles 75 to 105°]", "Cu2": "6 O (2 at 1.83, 2 at 2.26 and 2 at 2.31 Å, the nearest two 180° apart) [CuO₆ octahedron, uneven bonds, angles 79 to 101°]", "Cu3": "5 O (4 at 1.92 to 2.03 and 1 at 2.75 Å) and 1 Cl at 2.49 Å", "Cu4": "4 O at 1.90 to 2.04 Å, 2 Cl at 3.22 Å and 2 Na at 3.22 and 3.28 Å [CuO₄ square; 2 more O at 2.85 to 3.13 Å]", "Cu5": "4 O at 1.91 to 2.09 Å and 1 Cl at 2.41 Å", "P1 and P2": "4 O at 1.52 to 1.59 Å", "O1 and O2": "1 P at 1.52 to 1.53 Å and 2 Cu (1 at 2.01 to 2.03 and 1 at 2.26 to 2.42 Å)", "O3": "4 Cu at 1.83 to 1.92 Å", "O4 and O8": "1 P at 1.59 Å, 2 Cu at 1.96 to 2.04 Å and 1 Na at 2.39 to 2.48 Å", "O5": "1 P at 1.54 Å, 2 Cu at 1.90 and 2.75 Å and 1 Na at 2.27 Å", "O6 and O7": "1 P at 1.52 to 1.54 Å and 2 Cu at 2.06 to 2.31 Å", "O9": "1 P at 1.53 Å, 1 Cu at 1.91 Å (P–O–Cu 137°) and 1 Na at 2.26 Å", "Cl": "4 Cu (1 at 2.41, 1 at 2.49 and 2 at 3.22 Å) and 2 Na at 2.69 and 2.80 Å"}, "shortest_distances_of_other_pairs_Å": {"Cu–P": 2.98, "Cu–Cu": 3.0}, "lowest_mixture_of_other_formulas": [{"formula": "Na6Cu9(PO4)8", "space_group": "P-1", "share_of_atoms": 0.539, "formation_energy_eV_per_atom": -1.911, "structure_is_from": "the Materials Project"}, {"formula": "Cu3(PO4)2", "space_group": "P-1", "share_of_atoms": 0.255, "formation_energy_eV_per_atom": -1.667, "structure_is_from": "the Materials Project"}, {"formula": "CuO", "space_group": "C2/c", "share_of_atoms": 0.118, "formation_energy_eV_per_atom": -0.771, "structure_is_from": "the Materials Project"}, {"formula": "CuCl2", "space_group": "C2/m", "share_of_atoms": 0.088, "formation_energy_eV_per_atom": -0.755, "structure_is_from": "the Materials Project"}], "energy_above_that_mixture_meV_per_atom": -1}, "structure": {"cell": {"a": 8.286, "b": 6.393, "c": 16.785, "beta": 109.59}, "sites": [["Na", "4e", 0.3448, 0.003, 0.326], ["Cu", "2a", 0, 0, 0], ["Cu", "2c", 0, 0, 0.5], ["Cu", "4e", 0.1015, 0.2401, 0.6647], ["Cu", "4e", 0.3053, 0.0018, 0.8494], ["Cu", "4e", 0.3264, 0.2479, 0.0554], ["P", "4e", 0.0387, 0.7478, 0.1936], ["P", "4e", 0.3761, 0.7346, 0.5156], ["O", "4e", 0.0228, 0.5569, 0.1362], ["O", "4e", 0.0708, 0.5548, 0.6507], ["O", "4e", 0.092, 0.2476, 0.549], ["O", "4e", 0.1355, 0.2239, 0.7873], ["O", "4e", 0.1751, 0.7177, 0.2812], ["O", "4e", 0.2541, 0.5473, 0.5079], ["O", "4e", 0.2845, 0.5595, 0.0168], ["O", "4e", 0.4316, 0.7225, 0.434], ["O", "4e", 0.4593, 0.2177, 0.9079], ["Cl", "4e", 0.4202, 0.2397, 0.7077]], "relaxed_in": "r²SCAN", "before_relaxation": {"source": "a calculated one from the Materials Project", "space_group": "P2_1/c", "cell": {"a": 8.486, "b": 6.469, "c": 16.731, "beta": 109.38}, "sites": [["Na", "4e", 0.3434, 0.0011, 0.3268], ["Cu", "2a", 0, 0, 0], ["Cu", "2c", 0, 0, 0.5], ["Cu", "4e", 0.1049, 0.2399, 0.6644], ["Cu", "4e", 0.3059, 0.0032, 0.8471], ["Cu", "4e", 0.3283, 0.2487, 0.0552], ["P", "4e", 0.0379, 0.7466, 0.1912], ["P", "4e", 0.3816, 0.7351, 0.5162], ["O", "4e", 0.0197, 0.556, 0.1327], ["O", "4e", 0.0655, 0.557, 0.6458], ["O", "4e", 0.0947, 0.2499, 0.5467], ["O", "4e", 0.131, 0.2278, 0.7873], ["O", "4e", 0.1768, 0.7183, 0.2777], ["O", "4e", 0.2606, 0.5514, 0.5117], ["O", "4e", 0.2944, 0.5581, 0.0168], ["O", "4e", 0.432, 0.7198, 0.4321], ["O", "4e", 0.4538, 0.2201, 0.9085], ["Cl", "4e", 0.4128, 0.2199, 0.7099]]}}, "notes_on_the_results": {"notes": ["Through its 4 O and 2 Cl, Na shares faces with 2 Cu, edges with 3 Cu, and corners with 2 Na (Na–Cl–Na 147°), 3 Cu and 4 P. Through its 4 to 6 O and 0 to 2 Cl, each Cu shares faces with 0 to 2 Na, edges with 0 to 1 Na, 2 to 4 Cu and 0 to 1 P, and corners with 0 to 2 Na, 1 to 5 Cu (Cu–O/Cl–Cu 104 to 151°) and 2 to 4 P. Through its 4 O, P1 shares an edge with 1 Cu, and corners with 2 Na and 6 Cu. Through its 4 O, P2 shares corners with 2 Na and 7 Cu.", "Started from a learned potential's guess instead, DFT ends with 44 of the 68 atoms over 0.15 Å from the places that are given, by up to 0.53 Å for Cl, in a cell that is strained by up to 6%. That is 6 meV lower for all 68 atoms together.", "The formation energy is relative to bcc Na, fcc Cu, black P (measured enthalpies usually start from red P or else from white P, which lies higher), O₂ molecules and Cl₂ molecules.", "The relaxed crystal is itself among the listed phases, one from the Materials Project, and the Materials Project or the COD lists a sample in its space group.", "In its magnetic order, a distortion shifts atoms by up to 0.03 Å, which is averaged out in the structure that is given. Before that averaging, Cu2 has 6 O (2 at 1.83 and 4 at 2.23 to 2.33 Å); Cu1 has 6 O (4 at 1.85 to 2.10 and 2 at 2.40 to 2.44 Å).", "Whether the band gap is direct is left open, since the calculated cell is nearly 2 copies of a smaller one, whose bands it folds together.", "Without a U, the gap in r²SCAN of a compound with moments on an open d shell can be several times too narrow."]}, "run_times": {"relaxation_and_ground_state": ["The learned potential PET-MAD, first guess at the structure, which DFT may not use (68 atoms): 19 s on 4 vCPUs (Intel Xeon).", "r²SCAN single point, 163 runs: from 15 s (68 atoms, 12 k-points, spin-polarised) to 5.6 min (68 atoms, 48 k-points, spin-polarised) on 16 vCPUs, summing to 2.8 h.", "r²SCAN relaxation, 12 runs (spin-polarised): from 49 s (68 atoms, 12 k-points, 6 steps) to 6.4 min (68 atoms, 24 k-points, 6 steps) on 16 vCPUs, summing to 32 min.", "r²SCAN single point with band energies, 2 runs (68 atoms, 48 k-points, spin-polarised): 3.4 min (bands at 7 k-points) and 6.3 min (bands at 37 k-points) on 16 vCPUs (Intel Xeon).", "Together these used 56 vCPU-hours."]}}